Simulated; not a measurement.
{"formula": "Na6MgF8", "space_group": "Fm-3m", "property": "spin–orbit splittings at the band edges", "method": {"name": "r²SCAN with spin–orbit coupling", "program": "dft", "known_error": "In our tests on 11 semiconductors with no atom heavier than tellurium, r²SCAN's split-off energies were typically 5% under the measured ones (in Carrier and Wei, arXiv:cond-mat/0403409), while its gaps are usually too narrow, and its spin splittings have had only one test against measurement (Sakano et al., arXiv:1205.3005)."}, "notes": ["The bands, and so the gap, were made self-consistent with spin–orbit coupling, with no atom moved.", "The crystal has an inversion, which with time reversal keeps every level twofold, so no band's spins are split.", "The remaining notes are on the crystal's structure and ground state.", "The gap of a halide in r²SCAN is typically 25 to 35% too narrow, by our tests."], "structure": {"cell": {"a": 9.148}, "sites": [["Na", "24d", 0, 0.25, 0.25], ["Mg", "4a", 0, 0, 0], ["F", "8c", 0.25, 0.25, 0.25], ["F", "24e", 0.2176, 0, 0]], "relaxed_in": "r²SCAN", "starting_structure": "a calculated one, made by putting other elements into a structure from the Materials Project or the Crystallography Open Database and relaxing it with the learned potential PET-OMat"}, "values": {"r²SCAN_gap_without_the_coupling_eV": 7.39, "r²SCAN_gap_with_the_coupling_eV": 7.37, "valence_top_at": "Γ", "conduction_bottom_at": "Γ", "valence_spin_splitting_meV": 0, "valence_spin_splitting_coefficient_α_eV_Å": 0, "conduction_spin_splitting_meV": 0, "conduction_spin_splitting_coefficient_α_eV_Å": 0}, "ground_state": {"method": "r²SCAN", "program": "dft", "energy_above_hull_meV_per_atom": 9, "magnetic_order": "none"}, "notes_on_the_results": {"notes": ["Without the coupling, neither edge is a threefold level that lies clear of the other bands, so no split-off energy is given."]}, "run_times": {"this_property": ["r²SCAN+SOC single point with band energies (15 atoms, 4×4×4 k-mesh, with a search for the band edges over many further k-points): 4 s on 16 vCPUs (AMD EPYC)."]}}